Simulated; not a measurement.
{"formula": "PbZrO3", "space_group": "Pbam", "property": "a dopant's or impurity's charge states, levels and formation energy", "of": {"defect": "Cd on Pb's site", "site": ["Pb", "4h", 0.1936, 0.1242, 0.5]}, "series": ["Guests on Pb's site in PbZrO3 (Pbam)", "Cd on Pb's site in different crystals"], "results": {"r²SCAN": {"method": {"name": "r²SCAN supercell at one k-point, searched from several starting structures in PBEsol, corrected for its size, and set against HSE06's band edges, with the energies of the states that are stable or nearly so from a larger supercell of 160 atoms", "program": "VASP 6.6.1 for the supercells and the alignment of the band edges, and our DFT code for the host's permittivities, gap in HSE06 and competing phases, with our own scripts for the search, the relaxations and the size correction", "known_error": "As it's run here, against 16 measured levels of s and p elements on a site (12 in Si or Ge), this method was 0.09 eV off on average, or 7% of the gap (34% at worst), where guessing mid-gap is 31% off. That passed our mark. It gave no value for 2 more. The tests of the method as it's run here weren't blind: the calculation, and our rules for which values count, were refined after results on those cases had been seen, though nothing was fitted to them. Localised holes have come out as much as 0.8 eV too deep, which for Zn in Ga₂O₃ was 108% of the measured depth. Formation energies were checked only for 8 interstitial 3d metals in Si, and were 0.43 eV (16%) from measured ones on average, and mostly too low.", "formation_energies": "They are VASP's, all lowered by 0.05 eV, which is our DFT code's difference from it on single points at a charge of 0, each with its own elements. That is because VASP's PAW files here are lighter."}, "values": {"host_band_gap_in_HSE06_eV": 3.85, "stable_charges": null, "transition_levels": [{"charges": "+1/0", "above_valence_band_eV": null, "below_conduction_band_eV": null}, {"charges": "0/-2", "above_valence_band_eV": 3.07, "below_conduction_band_eV": 0.79}], "formation_energy_with_fermi_level_at_valence_band_top_eV": {"+1": null, "0": 0.63, "-1": 3.86, "-2": 6.76}, "formation_energy_with_fermi_level_in_mid_gap_eV": 0.63, "growth_for_these_energies": {"favours_the_defect": "most", "chemical_potentials_from_elements_at_0_K_eV": {"Cd": -1.42, "Pb": -1.39}, "in_equilibrium_with": ["the phases into which the crystal would decompose, in its place", "solid PbO from the Materials Project", "solid CdO from the Materials Project"]}, "unpaired_electrons": {"+1": 1, "0": 0, "-2": 0}, "capture_of_a_carrier": {"charge_before": -2, "captures": "hole", "zero_phonon_line_eV": 2.9, "relaxation_energy_eV": 1.08, "mean_phonon_energy_meV": 38, "huang_rhys_factor": 28.6, "classical_barrier_to_nonradiative_capture_eV": 0.78, "emission_peak_if_radiative_eV": 1.83, "emission_width_at_300_K_eV": 0.6}}, "bader_charges": {"method": "Bader's partition of r²SCAN's density in our DFT code, on VASP's structures and spins, in units of e. They are usually much smaller than formal charges.", "by_the_cell's_charge": {"0": {"guest": 1.3, "atom_that_it_replaces": 1.38, "nearest_neighbours": [{"element": "O", "count": 4, "mean_charge": -1.34, "in_the_perfect_crystal": -1.35}]}, "−2": {"guest": 0.16, "atom_that_it_replaces": 1.38, "nearest_neighbours": [{"element": "O", "count": 12, "mean_charge": -1.35, "in_the_perfect_crystal": -1.35}]}}}, "second_code": {"method": "Our DFT code repeated the stable states in r²SCAN as single points on VASP's structures and spins, with its own PAW files and its own energies of the elements. It then searched each for a lower electronic state, with the spin free and the atoms held. The structures, the band edges, any change in a larger supercell and any hydrogen-like estimate are taken from the first calculation, so those aren't checked. For a localised carrier only the closed shell at its structure was repeated, since its energy is taken from that.", "levels_above_valence_band": {"(0/−2)": {"VASP_eV": 3.07, "dft_eV": 3.09, "difference_as_percent_of_the_gap": 0.6}}, "formation_energy_from_the_elements_in_mid_gap": {"VASP_eV": 0.65, "dft_eV": 0.6, "difference_as_percent": -6.9}, "search_by_charge": {"0": "It found no state more than 0.05 eV lower.", "−2": "It found no state more than 0.05 eV lower."}}, "g0w0": {"method": "Our DFT code ran G₀W₀ from r²SCAN, without spin–orbit coupling, on the host's own cell, with a k-mesh of 3×2×2, and on the defect's closed shells, with the supercell's 80 sites and one k-point. A closed shell's quasiparticle gives the level with the atoms held, and our own code corrects that for the cell's size, taking its charge as a point. VASP's energy of the relaxation that follows is added where an electron leaves, and subtracted where one arrives. A level that takes several electrons at once is the mean of its steps. These levels weren't converged in the cell's size or checked against measurements, and a d or f level can depend strongly on the functional from which G₀W₀ starts.", "host's_gap_eV": 4.21, "levels": {"(0/−2)": {"r²SCAN's_level_as_percent_of_HSE06's_gap": 80, "G₀W₀'s_level_above_its_valence_band_eV": 3.24, "as_percent_of_its_gap": 77, "steps": [{"from_charge": 0, "to_charge": -1, "G₀W₀'s_level_with_the_atoms_held_eV": 4.36, "r²SCAN's_relaxation_energy_eV": 0.9, "change_in_a_larger_supercell_eV": 0.01}, {"from_charge": -2, "to_charge": -1, "G₀W₀'s_level_with_the_atoms_held_eV": 1.97, "r²SCAN's_relaxation_energy_eV": 1.07, "change_in_a_larger_supercell_eV": -0.04}]}}}}, "HSE06": {"method": {"name": "HSE06 supercell at one k-point, with the atoms relaxed from where r²SCAN left them after a search in PBEsol, and corrected for its size, with r²SCAN's changes of energy in a larger supercell of 160 atoms", "program": "Our DFT code, after the semilocal runs in VASP 6.6.1, with our own scripts for the search, the relaxations and the size correction", "known_error": "As it's run here, against 18 measured levels of s and p elements on a site (13 in Si or Ge), this method was 0.08 eV off on average, or 9% of the gap (36% at worst), and mostly too high, where guessing mid-gap is 32% off. That passed our mark. The tests of the method as it's run here weren't blind: the calculation, and our rules for which values count, were refined after results on those cases had been seen, though nothing was fitted to them. It usually binds a localised hole less deeply than the study in r²SCAN does."}, "values": {"host_band_gap_eV": 3.93, "stable_charges": [2, 0, -2], "transition_levels": [{"charges": "+2/0", "above_valence_band_eV": 0.45, "below_conduction_band_eV": 3.47}, {"charges": "0/-2", "above_valence_band_eV": 3.09, "below_conduction_band_eV": 0.83}]}}, "DD-RSH-CAM": {"method": {"name": "DD-RSH-CAM supercell at one k-point, with the atoms relaxed from where r²SCAN left them after a search in PBEsol, and corrected for its size, with r²SCAN's changes of energy in a larger supercell of 160 atoms", "program": "Our DFT code, after the semilocal runs in VASP 6.6.1, with our own scripts for the search, the relaxations and the size correction", "known_error": "As it's run here, against 16 measured levels of s and p elements on a site (13 in Si or Ge), this method was 0.10 eV off on average, or 10% of the gap (42% at worst), and mostly too high, where guessing mid-gap is 31% off. That passed our mark. It gave no value for 2 more. The tests of the method as it's run here weren't blind: the calculation, and our rules for which values count, were refined after results on those cases had been seen, though nothing was fitted to them. Localised holes have come out over 1 eV too deep, which for Li in MgO is over 150% of the measured depth."}, "values": {"stable_charges": null, "transition_levels": null}}}, "formation_energy_from_the_elements_in_mid_gap": {"about": "The guest comes from its element at 0 K, and any atom that it replaces returns to its own, so no compound limits their chemical potentials. The Fermi level is in the middle of HSE06's gap, and each method has its own lowest charge there. The elements have r²SCAN's structures and magnetic orders in each method, but for weak moments and moves worth under 0.05 eV, and any change that r²SCAN found in a larger supercell is added in each. Unless it's noted otherwise, the r²SCAN and rev-vdW-DF2 values are VASP's, shifted by our DFT code's difference from it on single points in r²SCAN. The HSE06 value comes from the same code and supercells as its levels, with no dispersion forces. The rev-vdW-DF2 value comes from single points in VASP on r²SCAN's structures and spins, at each charge within 0.5 eV of the lowest in r²SCAN. HSE06's and rev-vdW-DF2's formation energies haven't been checked against measurements.", "r²SCAN": {"program": "VASP, shifted towards our DFT code", "charge": 0, "energy_eV": 0.6}, "HSE06": {"program": "our DFT code", "charge": 0, "energy_eV": 0.56, "by_charge_with_fermi_level_at_valence_band_top_eV": {"+2": -0.34, "0": 0.56, "−2": 6.75}}, "rev-vdW-DF2": {"program": "VASP, shifted towards our DFT code", "charge": 0, "energy_eV": 0.75}, "agreement": {"on_the_sign": "they agree", "spread_eV": 0.19, "spread_as_percent_of_the_mean_size": 30}}, "explaining_quantities": {"about": "These are for the first supercell, and the charges that came out stable, except those whose energy is only an estimate. Each functional relaxes from the last one's structure, and stops once it's predicted to gain under 8 meV more (16 in r²SCAN, after its first step), so distances may be a few hundredths of an Å off its own minimum, or still the last one's. One k-point can split bonds that should be equal, by as much as 6% for a soft centre in a narrow gap, and so a splitting of that size doesn't show a real distortion. A guest's move off its site may be false too. Orbitals are Kohn–Sham ones at the supercell's one k-point, which misses the band edges, and count from that functional's own valence-band top with no correction for the cell's charge, so they aren't transition levels. The nearest atoms needn't all be bonded.", "host_band_edges_on_r²SCAN's_structure_with_the_mean_potentials_aligned": {"r²SCAN": {"valence_band_top_eV": 0.0, "conduction_band_bottom_eV": 3.27}, "HSE06": {"valence_band_top_eV": -0.44, "conduction_band_bottom_eV": 3.41}}, "host_static_permittivity_in_r²SCAN_principal_values": [45.6, 101.4, 156.6], "r²SCAN": {"moments_and_shares": "within VASP's atomic spheres", "nearest_atoms_of_the_replaced_atom_Å": {"O": [2.51, 2.51, 2.51, 2.65, 2.83, 2.83, 3.01, 3.01]}, "by_charge": {"+1": {"is_settled": false, "nearest_atoms_Å": {"O": [2.25, 2.31, 2.31, 2.45, 2.87, 2.87], "Zr": [3.26, 3.26]}, "guest_off_its_site_Å": 0.26, "largest_move_of_a_host_atom_Å": 0.29, "percent_of_the_trapped_carrier_on_the_guest": 0}, "0": {"is_settled": false, "nearest_atoms_Å": {"O": [2.25, 2.31, 2.31, 2.42, 2.84, 2.84], "Zr": [3.23, 3.23]}, "guest_off_its_site_Å": 0.25, "largest_move_of_a_host_atom_Å": 0.3, "the_cell's_moment_μB": 0, "highest_filled_orbital": {"eV": -0.21, "percent_on_the_guest": 0}, "lowest_empty_orbital": {"eV": 3.32, "percent_on_the_guest": 35}}, "-2": {"is_settled": false, "nearest_atoms_Å": {"O": [2.79, 2.92, 2.93, 3.11, 3.12, 3.13, 3.18, 3.18, 3.21, 3.25, 3.25, 3.26]}, "guest_off_its_site_Å": 0.42, "largest_move_of_a_host_atom_Å": 0.37, "the_cell's_moment_μB": 0, "highest_filled_orbital": {"eV": 1.9, "percent_on_the_guest": 51}, "lowest_empty_orbital": {"eV": 3.83, "percent_on_the_guest": 0}}}}, "HSE06": {"moments_and_shares": "Hirshfeld's and Voronoi's, in our DFT code", "nearest_atoms_of_the_replaced_atom_Å": {"O": [2.46, 2.5, 2.5, 2.69, 2.81, 2.81, 3.04, 3.04]}, "by_charge": {"+2": {"nearest_atoms_Å": {"O": [2.31, 2.33, 2.47, 2.65, 3.01, 3.09], "Zr": [3.21]}, "guest_off_its_site_Å": 0.24, "largest_move_of_a_host_atom_Å": 0.65, "the_cell's_moment_μB": 0, "highest_filled_orbital": {"eV": -0.21, "percent_on_the_guest": 0}, "lowest_empty_orbital": {"eV": 2.15, "percent_on_the_guest": 0}}, "0": {"nearest_atoms_Å": {"O": [2.27, 2.32, 2.32, 2.36, 2.79, 2.8], "Zr": [3.19, 3.19]}, "guest_off_its_site_Å": 0.27, "largest_move_of_a_host_atom_Å": 0.31, "the_cell's_moment_μB": 0, "highest_filled_orbital": {"eV": -0.28, "percent_on_the_guest": 0}, "lowest_empty_orbital": {"eV": 4.06, "percent_on_the_guest": 28}}, "-2": {"nearest_atoms_Å": {"O": [2.81, 2.93, 2.94, 3.07, 3.13, 3.13, 3.15, 3.15, 3.21, 3.24, 3.25, 3.25]}, "guest_off_its_site_Å": 0.45, "largest_move_of_a_host_atom_Å": 0.35, "the_cell's_moment_μB": 0, "highest_filled_orbital": {"eV": 2.14, "percent_on_the_guest": 50}, "lowest_empty_orbital": {"eV": 4.49, "percent_on_the_guest": 1}}}}, "DD-RSH-CAM": {"moments_and_shares": "Hirshfeld's and Voronoi's, in our DFT code", "nearest_atoms_of_the_replaced_atom_Å": {"O": [2.39, 2.56, 2.56, 2.65, 2.72, 2.72]}, "by_charge": {"+2": {"is_settled": false, "nearest_atoms_Å": {"O": [2.29, 2.34, 2.36, 2.41, 2.55, 2.9]}, "guest_off_its_site_Å": 0.25, "largest_move_of_a_host_atom_Å": 0.69, "the_cell's_moment_μB": 0, "highest_filled_orbital": {"eV": -0.29, "percent_on_the_guest": 0}, "lowest_empty_orbital": {"eV": 2.92, "percent_on_the_guest": 0}}, "0": {"is_settled": false, "nearest_atoms_Å": {"O": [2.31, 2.31, 2.38, 2.38, 2.67, 2.67]}, "guest_off_its_site_Å": 0.25, "largest_move_of_a_host_atom_Å": 0.27, "the_cell's_moment_μB": 0, "highest_filled_orbital": {"eV": -0.36, "percent_on_the_guest": 0}, "lowest_empty_orbital": {"eV": 4.56, "percent_on_the_guest": 30}}, "-2": {"is_settled": false, "nearest_atoms_Å": {"O": [2.77, 2.93, 2.94, 2.94, 3.12, 3.12, 3.19, 3.24, 3.24, 3.26, 3.26, 3.34]}, "guest_off_its_site_Å": 0.41, "largest_move_of_a_host_atom_Å": 0.65, "the_cell's_moment_μB": 0, "highest_filled_orbital": {"eV": 2.16, "percent_on_the_guest": 51}, "lowest_empty_orbital": {"eV": 4.98, "percent_on_the_guest": 2}}}}}, "structure": {"host": {"relaxed_in": "r²SCAN", "relaxed_by": "our DFT code", "cell": {"a": 5.916, "b": 11.826, "c": 8.22}, "sites": [["Pb", "4g", 0.2027, 0.1301, 0], ["Pb", "4h", 0.1936, 0.1242, 0.5], ["Zr", "8i", 0.2397, 0.3762, 0.2504], ["O", "4e", 0, 0, 0.2963], ["O", "4f", 0, 0.5, 0.2687], ["O", "4g", 0.1987, 0.9032, 0], ["O", "4h", 0.2235, 0.8446, 0.5], ["O", "8i", 0.0328, 0.2382, 0.2205]], "starting_structure": "a measured one from the Crystallography Open Database"}, "defect_in_r²SCAN": {"supercell_vectors_Å": [[-5.916, 0.0, 8.22], [5.916, 0.0, 8.22], [0.0, 11.826, 0.0]], "the_16_nearest_atoms_from_the_guest_by_charge_Å": {"+1, not settled": [["O", 0.66, 2.15, 0.0], ["O", -0.85, -1.47, -1.56], ["O", -0.85, -1.47, 1.56], ["O", -2.4, 0.46, 0.0], ["O", -0.88, 1.27, -2.42], ["O", -0.88, 1.28, 2.42], ["Zr", -2.49, -0.18, 2.1], ["Zr", -2.49, -0.18, -2.1], ["O", 2.07, -1.72, -1.92], ["O", 2.08, -1.72, 1.92], ["O", 2.12, 1.36, 2.38], ["O", 2.12, 1.37, -2.38], ["Zr", 0.46, 2.79, -2.06], ["Zr", 0.46, 2.79, 2.06], ["O", 0.36, -3.52, 0.0], ["O", 3.62, 0.16, 0.0]], "0, not settled": [["O", 0.67, 2.15, 0.0], ["O", -0.8, -1.46, -1.6], ["O", -0.8, -1.46, 1.6], ["O", -2.41, 0.25, 0.0], ["O", -0.86, 1.29, 2.37], ["O", -0.86, 1.29, -2.38], ["Zr", -2.49, -0.15, 2.05], ["Zr", -2.48, -0.15, -2.05], ["O", 2.12, -1.72, -1.94], ["O", 2.12, -1.72, 1.94], ["O", 2.14, 1.4, 2.36], ["O", 2.15, 1.41, -2.35], ["O", 0.4, -3.48, 0.0], ["Zr", 0.48, 2.81, 2.05], ["Zr", 0.47, 2.81, -2.06], ["O", 3.63, 0.19, 0.0]], "-2, not settled": [["O", 0.03, 2.79, 0.0], ["O", -1.65, -1.54, 1.85], ["O", -1.65, -1.55, -1.85], ["O", -3.09, 0.3, 0.0], ["O", 1.58, -1.66, -2.12], ["O", 1.59, -1.66, 2.12], ["O", -1.48, 1.46, -2.41], ["O", -1.48, 1.46, 2.4], ["O", 3.18, 0.42, 0.0], ["O", 1.55, 1.64, 2.34], ["O", 1.55, 1.64, -2.34], ["O", -0.24, -3.25, 0.0], ["Zr", 2.77, 0.01, 2.0], ["Zr", 2.76, 0.01, -2.01], ["Zr", -0.02, -2.9, 2.05], ["Zr", -0.02, -2.9, -2.06]]}}}, "notes": {"on all the methods": ["The perfect crystal gains by a distortion that a defect or a carrier set off in another calculation, so it is probably unstable at 0 K. These numbers count from the undistorted form, and a state whose cell has taken up that distortion comes out too low.", "Charges from +2 to −2 were calculated, in a supercell of 80 atoms whose images lie 10.1 Å apart. There, at one mean-value k-point, away from Γ, VASP relaxed 75 defect structures with PBEsol, and then, with r²SCAN, the best at each charge that the defect held. A relaxation stops, often at its first step in the second functional, once it is predicted to gain under 4 meV more in the first or 8 meV in the second (16 after its first step), and that gain is counted. One that runs out of steps may have up to 50 meV left. The size correction (after Kumagai and Oba) uses a static permittivity of 46 to 157 by axis. Of the structures in PBEsol, 24 began from random distortions on the reported site, at charges of +2, 0, −1 and −2, and seven of these came to no usable end. Where PBEsol left other forms near the best there, the lowest few were relaxed in r²SCAN too. Last, three in PBEsol began from the best structure of a nearby charge. That stage, with its finds carried to nearby charges, lowered the first supercell's own state by 0.73 eV at +2. Since the first supercell's size can decide between close structures, one more of them, at a charge of 0, was relaxed in r²SCAN in a larger one too. No clearly lower state came of that. Each of two sites of Pb had its own search through the charges. The numbers here are for the site Pb2, on which the defect costs least in r²SCAN, to within 0.1 eV, in mid-gap.", "An electron that might trap itself beside it wasn't sought.", "An element's sites are numbered in the order in which the structure lists them.", "Every value leaves out spin–orbit coupling, which in r²SCAN narrows the host's gap by 0.29 eV (9%).", "The host was relaxed with its symmetry kept. On a coarser k-mesh that both codes took, VASP's gap with the supercell's PAW files differs from our DFT code's in HSE06 by +0.016 eV (+0.4%), and in DD-RSH-CAM by +0.048 eV (+1.1%). The conduction-band bottom is set by our DFT code's gap, so depths below it from VASP's cells would change by as much against VASP's own.", "DD-RSH-CAM's share of exact exchange comes from the electronic permittivity in r²SCAN, and wasn't made self-consistent. Fitted to the screening in the random-phase approximation on r²SCAN's bands, its inverse range is 1.36 Å⁻¹.", "The search can still miss a lower structure. In 91 settled defects of a random sample, twelve further random starting structures at each charge that they held lowered the least energy at some Fermi level by over 0.1 eV in 11, in r²SCAN's first supercell. The median of those falls was 0.4 eV (17% of the gap), and the largest 1.9 eV. Counting unstable charges too, 27 of 424 states fell by over 0.1 eV. This record's values include no such further random structures.", "To scale any error here, 0.1 eV is 2.6% of this crystal's gap in HSE06. The tests and other runs of ours that the methods' notes cite mostly used earlier builds of the programs."], "on r²SCAN": ["Aligned by the mean electrostatic potential, HSE06's valence-band top lies 0.45 eV below r²SCAN's, and its conduction-band bottom 0.14 eV above r²SCAN's, whose gap is 3.27 eV with the supercell's settings. Unless it is said below, a deep level stays put while those edges move, so its depth changes by that edge's shift.", "With r²SCAN, VASP also relaxed the states that are stable or nearly so in a larger supercell, of 160 atoms whose images lie 14.4 Å apart, and corrected them likewise. That changed their energies by +0.03 eV at +1 with the hole trapped, +0.02 eV at 0, +0.03 eV at −1 and −0.01 eV at −2. The results include those changes, while the structures and the relaxation that follows a capture are the first cell's. Any other charge takes the change of the nearest one that was repeated without a trapped carrier. Counting from the valence-band top, the first cell alone gave (+1/0) at 0.38 eV; (0/−2) at 3.08 eV. Not all of that is settled.", "The level (0/−2) takes more than one electron at once (negative U), and there the charge −1 lies 0.17 eV higher.", "At a charge of 0, it has 6 O at 2.25 to 2.84 Å, where Pb had 8 O at 2.49 to 3.01 Å (of which 2 O are now 3.35 Å away), and lies 0.3 Å off the site. At a charge of −2, it has 12 O at 2.79 to 3.26 Å, where Pb had 9 O at 2.49 to 3.31 Å, and lies 0.4 Å off the site. At a charge of +1 the defect has the localised hole. 28% of its orbital is on one Pb, with 51% in all on three O nearby. The Pb's 4 bonds to O, of 2.46 to 2.64 Å, shorten by between 0.16 and 0.27 Å. The Pb moves 0.20 Å relative to those neighbours.", "These energies put the crystal 34 meV per atom above its competing phases of other formulas, so it is taken as level with them, which narrows the chemical potentials' range or fixes them.", "At a charge of −2 the defect can capture a hole from the valence-band top, which frees 2.90 eV. The atoms then move, by 5.4 amu^½ Å in mass-weighted distance, and give 1.08 eV to phonons, so the emission peaks at 1.83 eV. Of that relaxation, 0.30 eV is the correction for the cell's size, mostly for the ions' polarisation beyond it. The motion and its forces are only those within the cell. By the forces that set off that motion, the phonons' mean energy is 38 meV, and so the Huang–Rhys factor is 29. That makes the band 0.47 eV wide at half its height in the cold, and 0.60 eV at 300 K. The two states' parabolas cross 0.78 eV up, which is the classical barrier to capture without light. Any error in HSE06's gap passes into these energies. This capture is at the level (−1/−2), 2.90 eV above the valence-band top and 0.95 eV below the conduction-band bottom. That isn't among the levels above, since the state at a charge of −1 misses being stable by 0.17 eV where it comes nearest. In that state, with one unpaired electron and 53% of the atoms' spin on one Cd, it has 8 O at 2.51 to 3.20 Å, where Pb had 8 O at 2.49 to 3.01 Å. Stiff modes rule the phonons' mean energy, so the Huang–Rhys factor is a lower bound. The hole is taken from its band's edge, though by this method it first traps itself in this crystal, by perhaps 0.29 eV, which would lower the zero-phonon line by as much. In our tests of an earlier version of this method in GaN, emission peaks were 0.15 to 0.9 eV too low, or 4 to 26% of its gap.", "The levels on the other site are only for information, and are from r²SCAN's energies in the first supercell, counted from HSE06's valence-band top. On Pb1 it costs 0.03 eV more in mid-gap, and has (+1/0) at 0.28 eV; (0/−2) at 3.05 eV.", "These further numbers aren't settled. A state at a charge of +2 isn't counted, since this method can't put a further, loosely held hole on the same footing as the trapped first one. If it is counted, then by r²SCAN's own states, at +2, 0, −1 and −2, without the trapped one, (+2/0) lies 0.51 eV above the valence-band top.", "The charge +1 may not be stable, since r²SCAN's own state with two holes binds each more deeply, so its energy and levels aren't settled.", "These numbers aren't settled, and are only for information. The charges that came out stable are +1, 0 and −2. With the Fermi level at the valence-band top, the formation energy came out at 0.25 eV at a charge of +1. A localised carrier's energy is from an orbital of the distorted cell without it, and moves with its band edge from r²SCAN to HSE06. Counted from the valence-band top, the runs put the level (+1/0) at 0.38 eV.", "O₂ is taken as no richer than at 1000 K and 1 bar, and all else is at 0 K. With the Fermi level less than 0.47 eV below the conduction-band bottom its energy is below zero, so it would form until it had pushed the Fermi level back.", "In GaN, two holes that spread as far over their neighbours as this one still came out about 0.2 eV too deep, or 6% of its gap, in the larger supercell. In such a compound of Pb, HSE06's gap may be too wide as well as too narrow, and the levels' depths err with it. The edges' error also passes into the formation energies of charged states, and of those with a shallow or localised carrier.", "The chemical potentials rest on energies at 0 K in r²SCAN, by our DFT code, of the elements, the host and any competing phases, each relaxed within its symmetry and searched for lower magnetic states in small cells. Those phases were picked from lists of known and predicted crystals by earlier calculations and learned potentials' estimates, so one may have been missed. Unmeasured cells that seem to be only the host with a little of the guest weren't counted.", "The formation energy depends only on the difference between the two chemical potentials, and other pairs may give the same.", "Only the nearest neighbours are listed, so longer bonds may be left out."], "on HSE06": ["Our DFT code then relaxed the perfect cell and five of the defect's structures in HSE06, on the same lattice. The perfect cell's atoms moved by up to 0.05 Å, which gained 0.08 eV, and the defect's structures were given the same moves beforehand. The valence-band top and the gap of 3.92 eV are HSE06's by our DFT code for the crystal's own cell, whose atoms were relaxed likewise, but on a k-mesh and with its symmetry kept. That widened the gap by 0.07 eV.", "At each structure's end our DFT code searched for a lower electronic state, with the net spin free. The atoms were held in that search, so it can miss a state that is lower only once they have moved. For the states that count it found none more than 0.03 eV lower.", "With r²SCAN, VASP also relaxed the states that are stable or nearly so in a larger supercell, of 160 atoms whose images lie 14.4 Å apart, and corrected them likewise. That changed their energies by +0.03 eV at +1, +0.02 eV at 0, +0.03 eV at −1 and −0.01 eV at −2. HSE06 wasn't run in that cell, and its energies at those charges are given the same changes. Any other charge takes the change of the nearest one that was repeated without a trapped carrier. Where its own hole is spread and not trapped, that state takes the change of the one without it.", "As the Fermi level rises through the gap, the defect's charge goes from +2 to 0, then −2. (+2/0) lies 0.45 eV above the valence-band top and 3.47 eV below the conduction-band bottom. It takes more than one electron at once (negative U), and there the charge +1 lies 0.25 eV higher. (0/−2) lies 3.09 eV above the valence-band top and 0.83 eV below the conduction-band bottom. It takes more than one electron at once (negative U), and there the charge −1 lies 0.18 eV higher.", "Counting from the valence-band top, the study from r²SCAN's energies, in HSE06's gap of 3.85 eV on r²SCAN's structure, has (+1/0) at 0.38 eV; (0/−2) at 3.07 eV. That study's energy at a charge of +1 isn't plain r²SCAN's, whose self-interaction tends to spread a carrier. The trapped hole's energy is taken from its orbital, as calculated in the same structure without that carrier. Not all of that study's levels are settled.", "At a charge of 0, it has 6 O at 2.27 to 2.80 Å, where Pb had 6 O at 2.45 to 2.80 Å, and lies 0.3 Å off the site. At a charge of −2, it has 12 O at 2.81 to 3.25 Å and 2 Zr at 3.42 Å, where Pb had 9 O at 2.45 to 3.29 Å, and lies 0.4 Å off the site.", "The defect's own relaxation in HSE06 gained 0.05 eV at +2, 0.02 eV at +1, 0.02 eV at 0, 0.02 eV at −1 and 0.03 eV at −2. With self-interaction taken out, the study in r²SCAN traps a hole 0.38 eV from the valence-band top, at a charge of +1. Methods can differ by half an eV or more on such a carrier, even on one structure.", "The following capture's numbers are only for information, and aren't settled, since one of its two states isn't counted as stable. At a charge of −2 the defect can capture a hole from the valence-band top, which frees 2.91 eV. The atoms then move, by 5.8 amu^½ Å in mass-weighted distance, and give 1.06 eV to phonons, so the emission peaks at 1.85 eV. Of that relaxation, 0.31 eV is the correction for the cell's size, mostly for the ions' polarisation beyond it. The motion and its forces are only those within the cell. By the forces that set off that motion, the phonons' mean energy is 40 meV, and so the Huang–Rhys factor is 27. That makes the band 0.49 eV wide at half its height in the cold, and 0.60 eV at 300 K. The two states' parabolas cross 0.80 eV up, which is the classical barrier to capture without light. Any error in HSE06's gap passes into these energies. This capture is at the level (−1/−2), 2.91 eV above the valence-band top and 1.01 eV below the conduction-band bottom. That isn't among the levels above, since the state at a charge of −1 misses being stable by 0.18 eV where it comes nearest. In that state, with one unpaired electron and 52% of the atoms' spin on one Cd, it has 6 O at 2.52 to 2.97 Å, where Pb had 6 O at 2.45 to 2.80 Å.", "The levels on the other site are only for information, and are from r²SCAN's energies in the first supercell, counted from HSE06's valence-band top. On Pb1 it costs 0.03 eV more in mid-gap, and has (+1/0) at 0.28 eV; (0/−2) at 3.05 eV.", "In such a compound of Pb, HSE06's gap may be too wide as well as too narrow, and the levels' depths err with it.", "This Cd has no valence electron left to give once the defect's charge is 0, so at +2 the further holes are on the host's atoms.", "Only the nearest neighbours are listed, so longer bonds may be left out."], "on DD-RSH-CAM": ["Our DFT code then relaxed the perfect cell and five of the defect's structures in DD-RSH-CAM, on the same lattice. The perfect cell's atoms moved by up to 0.17 Å, which gained 0.35 eV, and the defect's structures were given the same moves beforehand. The valence-band top and the gap of 4.42 eV are DD-RSH-CAM's by our DFT code for the crystal's own cell, whose atoms were relaxed likewise, but on a k-mesh and with its symmetry kept. That widened the gap by 0.08 eV. DD-RSH-CAM's share of exact exchange falls from 100% at short range to 18% at long range, which is the inverse of the crystal's electronic permittivity, and is half way between at 0.4 Å. Where a band edge is made of d levels whose shell isn't full, DD-RSH-CAM's gap can be far too wide: by 1 to 3 eV in the monoxides from MnO to NiO (Liu et al., 2020, J. Phys.: Condens. Matter 32, 015502). In our tests it is 0.7 eV too wide in TiO₂, whose shell is empty, and in LiCoO₂, whose cobalt has no moment, it is 6.5 eV where HSE06 gives 4.2.", "At each structure's end our DFT code searched for a lower electronic state, with the net spin free. The atoms were held in that search, so it can miss a state that is lower only once they have moved. For the states that count it found none more than 0.03 eV lower.", "With r²SCAN, VASP also relaxed the states that are stable or nearly so in a larger supercell, of 160 atoms whose images lie 14.4 Å apart, and corrected them likewise. That changed their energies by +0.03 eV at +1, +0.02 eV at 0, +0.03 eV at −1 and −0.01 eV at −2. DD-RSH-CAM wasn't run in that cell, and its energies at those charges are given the same changes. Any other charge takes the change of the nearest one that was repeated without a trapped carrier. Where its own hole is spread and not trapped, that state takes the change of the one without it.", "Its levels in DD-RSH-CAM aren't settled, since the perfect crystal itself gains 0.34 eV in that hybrid, on r²SCAN's lattice, by the distortion that the defect sets off.", "Counting from the valence-band top, the study from r²SCAN's energies, in HSE06's gap of 3.9 eV, has (+1/0) at 0.38 eV; (0/−2) at 3.07 eV. That puts (+1/0) 3.48 eV and (0/−2) 0.79 eV below HSE06's conduction-band bottom. That study's energy at a charge of +1 isn't plain r²SCAN's, whose self-interaction tends to spread a carrier. The trapped hole's energy is taken from its orbital, as calculated in the same structure without that carrier. Not all of that study's levels are settled.", "These further numbers aren't settled. By DD-RSH-CAM's own states, at +2, +1, 0, −1 and −2, the metastable (+1/0) lies 0.51 eV above the valence-band top, (+2/0) lies 0.73 eV above the valence-band top and (0/−2) lies 1.24 eV below the conduction-band bottom."]}, "run_times": ["HSE06 single point, with a search for lower states, in our DFT code (80 atoms): 17 s on one H100.", "HSE06 relaxation, with a search for lower states, in our DFT code (80 atoms): 17 s on one H200.", "HSE06 band edges of the host in our DFT code (40 atoms): 43 s on 16 vCPUs (AMD EPYC).", "HSE06 relaxation of the host's own cell in our DFT code (40 atoms): 519 s on 8 vCPUs (Intel Xeon).", "HSE06 band edges of the host in our DFT code (40 atoms): 272 s on 8 vCPUs (Intel Xeon).", "HSE06 relaxation, with a search for lower states, in our DFT code, 5 runs (80 atoms): 914 to 2,443 s each on 8 vCPUs (AMD EPYC, Intel Xeon).", "DD-RSH-CAM single point, with a search for lower states, in our DFT code (80 atoms): 790 s on 8 vCPUs (AMD EPYC).", "DD-RSH-CAM relaxation, with a search for lower states, in our DFT code, 7 runs (80 atoms): 965 to 12,210 s each on 8 vCPUs (AMD EPYC, Intel Xeon).", "DD-RSH-CAM band edges of the host in our DFT code (40 atoms): 105 s on 16 vCPUs (AMD EPYC).", "DD-RSH-CAM relaxation of the host's own cell in our DFT code (40 atoms): 431 s on 8 vCPUs (AMD EPYC).", "DD-RSH-CAM band edges of the host in our DFT code (40 atoms): 444 s on 8 vCPUs (Intel Xeon).", "HSE06 single point, with a search for lower states, in our DFT code (80 atoms): 722 s on 8 vCPUs (Intel Xeon).", "HSE06 single point of a reference in our DFT code, 2 runs (1 to 2 atoms): 18 to 36 s each on 8 vCPUs (AMD EPYC).", "r²SCAN single point, with a search for lower states, in our DFT code, 4 runs (80 atoms): 75 to 93 s each on 8 vCPUs (AMD EPYC, Intel Xeon).", "r²SCAN single point of a reference in our DFT code, 2 runs (1 to 2 atoms): 3 to 4 s each on 8 vCPUs (AMD EPYC).", "G₀W₀ of the host in our DFT code (40 atoms): 79 s on 16 vCPUs (AMD EPYC).", "G₀W₀ of a doped supercell in our DFT code, 2 runs (80 atoms): 75 to 254 s each on 16 vCPUs (AMD EPYC, Intel Xeon)."]}